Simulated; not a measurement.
{"formula": "Sr2Cu2ZrS5", "space_group": "C2/m", "property": "Seebeck coefficient against doping and temperature", "of": {"carriers": "electrons"}, "method": {"name": "Boltzmann equation at a constant relaxation time, on HSE06's bands with spin–orbit coupling, as our own script fitted them to its levels and r²SCAN's", "program": "The DFT code and BoltzTraP2 26.3.1", "known_error": "In our tests on 16 doped crystals with gaps under 1 eV in r²SCAN, it missed 66 measured coefficients by 20 μV/K in the median, and nine in ten by under 70."}, "notes": ["BoltzTraP2 interpolated the bands from 243 k-points that symmetry leaves distinct, and misses further points near the edges by about 2 meV.", "Each mass is that of one parabolic band with as many electrons and the same conductivity or Seebeck coefficient. Those are of the electrons alone, and count the undoped crystal's own among them.", "While one sign of carrier conducts, the coefficient depends on how the relaxation time changes with energy, and not on its length. The second set of values has scattering in proportion to the density of states, which in doped crystals missed measurements by more, nearly always falling short, and sometimes had the wrong sign.", "Doping only moves the Fermi level in the static crystal's bands, which is crude at 10²¹ per cm³. Phonon drag and polarons are left out, and whether the crystal can be so doped or so heated isn't calculated.", "The remaining notes are on the crystal's structure and ground state.", "r²SCAN puts Cu's and Ag's filled d levels too high, so such a compound's gap is typically 0.6 to 1.1 eV too narrow, and can close."], "caution": "Some of these results are doubtful; see the notes after them.", "structure": {"cell": {"a": 13.078, "b": 3.877, "c": 9.118, "beta": 116.47}, "sites": [["Sr", "4i", 0.1741, 0, 0.7021], ["Cu", "4i", 0.4444, 0, 0.7079], ["Zr", "2a", 0, 0, 0], ["S", "2d", 0, 0.5, 0.5], ["S", "4i", 0.1536, 0, 0.3011], ["S", "4i", 0.385, 0, 0.057]], "relaxed_in": "r²SCAN", "starting_structure": "a calculated one, made by putting other elements into a structure from the Materials Project or the Crystallography Open Database and relaxing it with the learned potential PET-OMat"}, "values": {"net_doping_per_cm3": [1e+18, 1e+19, 1e+20, 1e+21], "seebeck_coefficient_microvolt_per_K": {"300 K": [-459, -266, -110, -31], "600 K": [-567, -371, -190, -55], "900 K": [-477, -427, -239, -73]}, "seebeck_coefficient_with_scattering_by_density_of_states_microvolt_per_K": {"300 K": [-393, -203, -53, -30], "600 K": [-491, -295, -119, -57], "900 K": [-482, -359, -176, -76]}, "seebeck_coefficient_by_axis_microvolt_per_K": {"best conducting": {"300 K": [-466, -274, -119, -36], "600 K": [-582, -385, -204, -62], "900 K": [-550, -443, -253, -81]}, "second": {"300 K": [-443, -249, -86, 21], "600 K": [-527, -330, -143, 20], "900 K": [-302, -369, -178, 10]}, "third": {"300 K": [-448, -254, -91, 13], "600 K": [-534, -337, -149, 16], "900 K": [-135, -368, -183, 8]}}, "conductivity_over_relaxation_time_1e18_per_ohm_m_s": {"300 K": [0.05, 0.49, 4.4, 29], "600 K": [0.043, 0.43, 4.0, 28], "900 K": [0.049, 0.37, 3.6, 27]}, "conductivity_over_relaxation_time_by_axis_1e18_per_ohm_m_s": {"best conducting": {"300 K": [0.1, 0.99, 9.5, 80], "600 K": [0.093, 0.93, 9.1, 78], "900 K": [0.11, 0.88, 8.6, 75]}, "second": {"300 K": [0.04, 0.39, 3.0, 6.5], "600 K": [0.028, 0.27, 2.2, 5.9], "900 K": [0.027, 0.19, 1.6, 5.3]}, "third": {"300 K": [0.01, 0.098, 0.8, 1.8], "600 K": [0.0074, 0.072, 0.61, 1.7], "900 K": [0.0093, 0.053, 0.45, 1.5]}}, "undoped_seebeck_coefficient_microvolt_per_K": {"600 K": -155, "900 K": -102}, "undoped_seebeck_coefficient_with_scattering_by_density_of_states_microvolt_per_K": {"600 K": -382, "900 K": -304}, "undoped_seebeck_coefficient_by_axis_microvolt_per_K": {"best conducting": {"600 K": -383, "900 K": -310}, "second": {"600 K": 203, "900 K": 309}, "third": {"600 K": 226, "900 K": 142}}, "undoped_conductivity_over_relaxation_time_1e18_per_ohm_m_s": {"600 K": 0.00076, "900 K": 0.029}, "undoped_conductivity_over_relaxation_time_by_axis_1e18_per_ohm_m_s": {"best conducting": {"600 K": 0.0014, "900 K": 0.055}, "second": {"600 K": 0.00063, "900 K": 0.023}, "third": {"600 K": 0.00025, "900 K": 0.0084}}, "undoped_carriers_of_each_sign_per_cm3": {"600 K": 1.1e+16, "900 K": 4.6e+17}, "fermi_level_above_the_conduction_band_bottom_eV": {"300 K": [-0.07, -0.01, 0.09, 0.31], "600 K": [-0.21, -0.09, 0.05, 0.31], "900 K": [-0.36, -0.19, 0.0, 0.31]}, "conductivity_mass_in_electron_masses": {"300 K": [0.56, 0.57, 0.63, 0.96], "600 K": [0.66, 0.66, 0.71, 0.99], "900 K": [0.75, 0.76, 0.79, 1.0]}, "seebeck_mass_in_electron_masses": {"300 K": [0.76, 0.77, 0.87, 1.0], "600 K": [0.89, 0.89, 0.95, 0.92], "900 K": [0.94, 0.94, 0.96, 0.84]}, "highest_power_factor_over_relaxation_time_1e10_W_per_m_K2_s": {"300 K": 5.4, "600 K": 16, "900 K": 24}, "doping_at_that_power_factor_per_cm3": {"300 K": 1e+20, "600 K": 2e+20, "900 K": 3e+20}, "seebeck_coefficient_at_that_power_factor_microvolt_per_K": {"300 K": -93, "600 K": -136, "900 K": -159}, "with_a_coefficient_of_at_least_100_microvolt_per_K": {"highest_power_factor_over_relaxation_time_1e10_W_per_m_K2_s": {"300 K": 5.4}, "doping_at_that_power_factor_per_cm3": {"300 K": 1e+20}, "seebeck_coefficient_at_that_power_factor_microvolt_per_K": {"300 K": -101}}, "gap_of_these_bands_eV": 0.91}, "ground_state": {"method": "r²SCAN", "program": "dft", "energy_above_hull_meV_per_atom": 0, "magnetic_order": "none"}, "notes_on_the_results": {"notes": ["The bands are r²SCAN's, corrected by a fit to HSE06's own levels at 42 k-points. Near the edges the fit misses a point that is left out of it by about 7 meV, on average.", "The bands have a gap of 0.91 eV, against a gap of 0.29 eV in r²SCAN with spin–orbit coupling. HSE06 was made self-consistent on a thin k-mesh, which can widen a narrow gap by about 0.05 eV.", "Within 0.3 eV of their bottom, the conduction bands have minima at the zone-boundary point k = (1, 0, 0) (one valley). Here k is in the reciprocal axes of the conventional cell. Near the valence band's top the fit misses one of HSE06's own levels by 41 meV. Valleys with a barrier of under 15 meV between them count as one.", "The undoped crystal's own electrons and holes change the coefficient by 10 μV/K or more up to 10¹⁸ per cm³ at 900 K, and the second set's often at heavier doping and lower temperature too. Those values hang on the gap, and on giving electrons and holes the same relaxation time.", "The undoped values hang on the gap, and the coefficient above all on the assumption that electrons and holes have the same relaxation time. At 600 K they hold only for a perfect crystal, since a real one's defects can outnumber so few carriers. At 300 K the gap is too wide for the sums to give them.", "The values without an axis are for grains of all orientations side by side. In so low a symmetry the axes are the conductivity's principal ones, which are found anew at each doping and temperature. It can conduct under 5% as well along the third as it does at best, so the coefficient there is of little use, and a few carriers of the other sign can set it.", "The highest power factor is sought among the dopings of 10¹⁷ to 10²¹ per cm³ that give the coefficient the carriers' own sign, and leave the Fermi level within 0.5 eV of the gap. At 300 K its coefficient is under 100 μV/K in size, so the carriers' own conduction of heat would leave a poor thermoelectric."]}, "run_times": {"this_property": ["r²SCAN+SOC single point with band energies, 6 runs (10 atoms, 108 k-points): from 13 s (bands at 4 k-points) to 32 s (bands at 117 k-points) on 16 vCPUs (AMD EPYC), summing to 2.2 min.", "Gaussian-process model of a hybrid's correction to the bands, 3 runs: 1 s each on 4 vCPUs (AMD EPYC), summing to 3 s.", "HSE06+SOC single point with band energies, 2 runs (10 atoms, 24 k-points, light settings): 80 s (bands at 18 k-points) and 93 s (bands at 13 k-points) on 16 vCPUs (AMD EPYC).", "BoltzTraP2, band interpolation and Boltzmann transport (10 atoms, 6 bands, 243 irreducible k-points): 4 s on 4 vCPUs (AMD EPYC).", "BoltzTraP2, band interpolation and search for valleys (10 atoms, 6 bands, 243 irreducible k-points): 6 s on 4 vCPUs (AMD EPYC).", "Together these used 82 vCPU-minutes."]}}